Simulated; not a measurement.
{"material": "amorphous Si₈₉Ca₁₁ oxynitride with 27% N", "nominal_atomic_percent": {"Ca": 4.13, "N": 16.87, "O": 45.61, "Si": 33.39}, "how_its_cells_were_made": "The learned potential PET-MAD-S 1.6 cooled 6 melts of about 99 atoms (starting temperature 3900 to 4400 K) at 86 to 97 K/ps, with its pressure corrected to DFT's, to 45% of their starting temperature, and then to 300 K in a few ps. VASP, in r²SCAN+rVV10 without spin, then relaxed each glass's atoms and volume at 0 K. Springs kept the hot anions from pairing. So fast a quench leaves more disorder than a real glass has, and the composition may really crystallise or unmix.", "cells": 6, "density": {"method": "The volume that VASP's r²SCAN+rVV10 gave after the learned potential's quench.", "known_error": "It was 4% from the measured density (root mean square) in 45 oxide glasses and dense films.", "g_per_cm3": 2.57}, "thermal_conductivity": {"method": "Calculated by the harmonic theory of Allen and Feldman, in r²SCAN+rVV10 without spin, by our plane-wave PAW DFT code. That relaxed each cell's atoms again at its volume, to 0.003 eV/Å, and found its force constants by perturbation theory, at 500 eV and Γ. They were interpolated to 4×4×4 wavevectors, with the long-ranged forces of the Born charges. A mode's diffusivity sums its couplings to the others by the heat flux, and we gave that sum's delta function a Gaussian's standard deviation of 1.5 to 1.6 meV, which is four spacings of the lower half of the modes. The modes have Bose–Einstein statistics, and the structure is frozen at every temperature. Anharmonicity, the long free paths of sound waves, any electrons' heat and a film's interfaces are left out.", "known_error": "It usually reads low, and it failed its check on films. For about 55 bulk oxide glasses at room temperature, it gave a median 0.8 of the measured value, and 0.65 to 1.1 for eight in ten. About a quarter of those were measured as diffusivities, which we multiplied by our own heat capacities. For 19 oxide and nitride films the median was 0.8 too, but that range was 0.5 to 1.6, and it predicted the changes between one laboratory's films no better than assuming none. In–Zn and In–Ga–Zn oxides read 0.45 to 0.75, and no oxide of Hf or Zr could be checked. Other temperatures are nearly unchecked, and the cold values can be much lower still, as Si₃N₄'s was at 100 K.", "numerical_tests": "In tests on three to fourteen oxide cells each, other k-points, a higher cutoff or HSE06 moved the value at 300 K by under 2%. Twice the atoms moved Al₂O₃'s by 2%, and SiO₂'s by −1 ± 8%. VASP's force constants, with our own sum, agreed within 3% in two cells.", "at_300_k_w_per_m_k": 0.952, "its_standard_error_over_the_cells": 0.02, "by_cell_at_300_k_w_per_m_k": {"1": 0.908, "2": 0.956, "3": 0.92, "4": 1.03, "5": 0.922, "6": 0.981}, "thermal_diffusivity_at_300_k_mm2_per_s": 0.517, "by_temperature_w_per_m_k": {"100 K": 0.429, "150 K": 0.626, "200 K": 0.768, "250 K": 0.873, "300 K": 0.952, "400 K": 1.06, "500 K": 1.13, "600 K": 1.17}}, "minimum_thermal_conductivity": {"method": "Cahill and Pohl's formula, for comparison, with the speeds of sound from Voigt's averages of VASP's r²SCAN+rVV10 elastic constants. For those a learned potential proposed how the ions follow a strain.", "known_error": "For about 75 oxides and nitrides, the value at 300 K was a median 1.0 times the measured one, and 0.7 to 1.6 for eight in ten. Such cells' Young's moduli average about a fifth under the measured ones, so the speeds are probably a tenth low.", "longitudinal_and_transverse_speeds_km_per_s": [6.85, 4.04], "at_300_k_w_per_m_k": 1.2, "at_high_temperature_w_per_m_k": 1.5}, "thermodynamics": {"method": "Our harmonic sums over the same r²SCAN+rVV10 modes of our DFT code, at constant volume.", "known_error": "They weren't checked against measurements. They leave out anharmonicity, expansion, the glass transition and the configurational entropy.", "heat_capacity_j_per_g_k": {"100 K": 0.239, "150 K": 0.387, "200 K": 0.515, "250 K": 0.624, "300 K": 0.716, "400 K": 0.855, "500 K": 0.948, "600 K": 1.01}, "vibrational_entropy_at_300_k_j_per_k_and_mole_of_atoms": 13.4, "zero_point_energy_mev_per_atom": 103.0}, "vibrations": {"method": "Our sums over the same harmonic r²SCAN+rVV10 modes and Allen–Feldman diffusivities of our DFT code, with the cells pooled. A participation ratio is 1 where all atoms share a mode's energy equally.", "known_error": "They weren't checked against measurements. In four cells of various glasses, VASP's wavenumbers agreed within about 5 cm⁻¹ (root mean square). So small a cell describes the lowest band poorly, and overstates a localised mode's participation ratio.", "columns": ["per cent of the modes", "their mean diffusivity in mm²/s", "per cent of the conductivity at 300 K", "their mean participation ratio at Γ", "per cent of the infrared intensity at Γ, by the Born charges of every cell"], "by_wavenumber_per_cm": {"0 to 100": [4.6, 0.937, 13.9, 0.27, 0.3], "100 to 200": [11.4, 0.718, 25.4, 0.41, 0.9], "200 to 300": [12.1, 0.598, 21.0, 0.45, 1.5], "300 to 400": [13.0, 0.507, 17.1, 0.49, 3.8], "400 to 500": [12.0, 0.384, 10.5, 0.46, 8.5], "500 to 600": [6.1, 0.306, 3.6, 0.4, 4.0], "600 to 700": [5.8, 0.333, 3.0, 0.35, 3.5], "700 to 800": [7.7, 0.247, 2.3, 0.31, 6.9], "800 to 900": [6.9, 0.16, 1.0, 0.21, 15.8], "900 to 1000": [6.1, 0.166, 0.7, 0.15, 20.9], "1000 to 1100": [7.0, 0.229, 0.9, 0.19, 20.7], "1100 to 1200": [5.2, 0.26, 0.5, 0.15, 9.6], "1200 to 1300": [2.0, 0.159, 0.1, 0.06, 3.3], "1300 to 1400": [0.1, 0.05, 0.0, 0.02, 0.3]}}, "dielectric_response": {"method": "Perturbation theory in r²SCAN+rVV10 by our DFT code, on a shifted 2×2×2 mesh, with the ions' part from the harmonic modes at Γ. One soft mode can dominate that part in a cell, so these are medians over every cell.", "known_error": "These weren't themselves checked against measurements. In 356 oxide cells both constants were a median 2% above those of a method in VASP, whose static constant erred by about 25% against measured oxides. That one was 1.6 to 1.8 times too high for five of nine films with much La or Zr, and only 0.4 to 0.6 of the four highest measured constants, those of Nb₂O₅, SrTa₂O₆, LaLuO₃ and a bismuth borate.", "electronic_dielectric_constant": 2.7, "static_dielectric_constant": 6.14, "mean_born_charges_e": {"Ca": 2.34, "N": -2.07, "O": -1.76, "Si": 3.16}}, "run_times": ["r²SCAN+rVV10 relaxation, perturbation theory with a field and Allen–Feldman sums in our DFT code, 6 runs (96 to 104 atoms): 323 to 469 s each on 16 vCPUs (AMD EPYC)."]}